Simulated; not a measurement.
{"formula": "BaAl4Se7", "space_group": "Pc", "property": "Pockels effect", "method": {"name": "r²SCAN perturbation theory for χ⁽²⁾, the Raman tensors and the Born charges, and r²SCAN+rVV10 finite displacements for the vibrations at Γ, in a clamped cell at 0 K and at low optical frequency", "program": "The DFT code, with our own scripts for combining those by Veithen, Gonze and Ghosez's formula", "known_error": "In our tests on ten bulk crystals with gaps over 1.5 eV in r²SCAN, a main entry was typically 16% from the measured one and 0.6 to 1.3 times it, but three or four times off against films of AlN and GaN, and other entries were rougher."}, "notes": ["r is in Voigt's notation, with x along a, y along b and z normal to both. Symmetry gives the entries that aren't listed, and all change sign in the inverted crystal.", "Each largest value is over all polarisations of the light and directions of the field. The field's sense, which isn't given, is the one that makes r positive, and its parts' signs follow that.", "A field E changes the refractive index n by −n³rE/2.", "The electrons' and the ions' parts are given for the six largest entries only.", "The remaining notes are on the crystal's structure and ground state.", "The gap in r²SCAN+rVV10 is typically 20 to 30% too narrow, by our tests."], "structure": {"cell": {"a": 7.652, "b": 6.523, "c": 14.704, "beta": 121.17}, "sites": [["Ba", "2a", 0, 0.1444, 0], ["Al", "2a", 0.0739, 0.3452, 0.3184], ["Al", "2a", 0.3296, 0.1345, 0.8209], ["Al", "2a", 0.559, 0.338, 0.3051], ["Al", "2a", 0.5652, 0.4882, 0.0445], ["Se", "2a", 0.0025, -0.0003, 0.2673], ["Se", "2a", 0.2393, 0.394, 0.5025], ["Se", "2a", 0.2402, 0.4791, 0.739], ["Se", "2a", 0.4703, 0.0125, 0.2253], ["Se", "2a", 0.5596, 0.1358, 0.0061], ["Se", "2a", 0.7481, 0.4745, 0.7401], ["Se", "2a", 0.7788, 0.3522, 0.4913]], "relaxed_in": "r²SCAN+rVV10", "starting_structure": "a measured one from the Crystallography Open Database"}, "values": {"largest_r_pm_per_V": 4.04, "largest_n3r_pm_per_V": 49.3, "largest_n3r_over_the_permittivity_along_the_field_pm_per_V": 3.73, "of_the_largest_r": {"light_polarised": "at θ = 17° from z and φ = 0° from x", "field": "at θ = 1° from z and φ = 0° from x", "electrons_part_pm_per_V": 1.67, "ions_part_pm_per_V": 2.38, "clamped_permittivity_along_the_field": 13.2, "vibrations_that_give_most": [{"frequency_cm-1": 39, "part_pm_per_V": 1.58, "kinetic_energy": "64% on Se and 32% on Ba"}, {"frequency_cm-1": 46, "part_pm_per_V": 0.39, "kinetic_energy": "61% on Ba and 35% on Se"}]}, "r_pm_per_V": {"r33": -3.47, "r53": -1.82, "r13": 1.74, "r42": 1.61, "r51": 1.55, "r23": 1.44, "r31": -1.17, "r11": 1.1, "r21": -0.84, "r62": -0.83}, "electrons_parts_pm_per_V": {"r33": -1.59, "r53": -0.5, "r13": 0.8, "r42": 0.9, "r51": 0.82, "r23": 0.9}, "ions_parts_pm_per_V": {"r33": -1.88, "r53": -1.32, "r13": 0.94, "r42": 0.71, "r51": 0.73, "r23": 0.53}, "refractive_indices_for_light_polarised": {"along b": 2.291, "at θ = 1° from z and φ = 180° from x": 2.298, "along a": 2.335}}, "ground_state": {"method": "r²SCAN+rVV10", "program": "dft", "energy_above_hull_meV_per_atom": 14, "magnetic_order": "none"}, "notes_on_the_results": {"notes": ["The electrons' response keeps r²SCAN's own gap, which is about 2.9 eV on its k-mesh, though a mesh can miss the band edges. The cell is clamped, as above its acoustic resonances, so the part that a piezoelectric strain adds is left out.", "The product n³r is largest for about the same light and field as r.", "The ratio of n³r to the clamped permittivity along the field is largest for about the same light and field as r."]}, "run_times": {"this_property": ["r²SCAN DFPT Raman tensors and χ⁽²⁾ with their ground state (24 atoms, 24 k-points, further k-points of its own for the field's response): 13 min on 16 vCPUs (AMD EPYC).", "r²SCAN+rVV10 finite-difference Γ-point phonons with their ground state (24 atoms, 24 k-points): 13 min on 16 vCPUs (AMD EPYC).", "r²SCAN DFPT permittivity and Born charges with their ground state (24 atoms, 24 k-points, further k-points of its own for the field's response): 69 s on 16 vCPUs (AMD EPYC).", "Together these used 7.2 vCPU-hours."]}}